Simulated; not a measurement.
{"formula": "Y4GeO8", "space_group": "Pnma", "property": "point defect", "of": {"defect": "Zr on Y's site", "site": ["Y", "4c", 0.0202, 0.25, 0.0251]}, "method": {"name": "r²SCAN supercell at one k-point, searched from several starting structures in PBEsol, corrected for its size, and set against HSE06's band edges", "program": "VASP 6.6.1, with our DFT code for the band edges and the permittivity, and pydefect 0.10.1 for the correction"}, "notes": ["Where Zr has a partly filled d or f shell, its levels are less sure, since r²SCAN misplaces such a shell.", "Each charge's spin was chosen at a k-point that splits degenerate levels, and in PBEsol unless another came close there, so a higher one may be the true one. Only the nearest neighbours are listed, so longer bonds may be left out. HSE06 often makes so wide a gap too narrow, by a few tenths of an eV or, in the widest, by over 2 eV, so levels may lie further from one edge or both than is given, and one just inside the true gap may be missed. The edges' error also passes into the formation energies of charged states, and of those with a shallow or localised carrier.", "The remaining notes are on the crystal's structure and ground state.", "The gap in r²SCAN is typically 20 to 30% too narrow, by our tests."], "caution": "Some of these results are doubtful; see the notes after them.", "values": {"host_band_gap_eV": 5.0, "stable_charges": [1], "further_charges_may_be_stable": true, "transition_levels": [], "formation_energy_with_fermi_level_at_valence_band_top_eV": {"+1": -2.85}, "formation_energy_with_fermi_level_in_mid_gap_eV": -0.34, "growth_for_these_energies": {"favours_the_defect": "most", "chemical_potentials_from_elements_at_0_K_eV": {"Zr": -5.4, "Y": -5.18}, "in_equilibrium_with": ["elemental Ge", "solid Y₂GeO₅ from the Materials Project", "solid Y₄Zr₃O₁₂ from the Materials Project"]}}, "structure": {"cell": {"a": 18.201, "b": 7.098, "c": 5.438}, "sites": [["Y", "4c", 0.0202, 0.25, 0.0251], ["Y", "4c", 0.2157, 0.25, 0.0289], ["Y", "8d", 0.0975, 0.0067, 0.531], ["Ge", "4c", 0.3205, 0.25, 0.491], ["O", "4c", 0.1215, 0.25, 0.2767], ["O", "4c", 0.1214, 0.25, 0.7764], ["O", "4c", 0.3356, 0.25, 0.8132], ["O", "4c", 0.4016, 0.25, 0.3114], ["O", "8d", 0.0095, 0.5258, 0.2575], ["O", "8d", 0.2261, 0.5557, 0.8645]], "relaxed_in": "r²SCAN", "starting_structure": "a guess, made by putting other elements into another crystal's structure, and relaxing or resizing it with learned potentials"}, "ground_state": {"method": "r²SCAN", "program": "our DFT code", "energy_above_hull_meV_per_atom": 0, "magnetic_order": "none"}, "notes_on_the_results": {"notes": ["Charges from +1 to −1 were calculated, in a supercell of 104 atoms whose images lie 8.9 Å apart. There, at one mean-value k-point, away from Γ, VASP relaxed 13 defect structures with PBEsol, and then, with r²SCAN, the best at each charge that the defect held. A relaxation stops, often at its first step in the second functional, once it is predicted to gain under 4 meV more in the first or 8 meV in the second, and that gain is counted. One that runs out of steps may have up to 50 meV left. The size correction (after Kumagai and Oba) uses a static permittivity of 11.3 to 15.3 by axis. Of three sites it is on the one that is lowest at a charge of +1, by 0.45 and 0.97 eV in PBEsol. Its other charges were started only there, and on another site its levels may differ.", "Aligned by the mean electrostatic potential, HSE06's valence-band top lies 0.72 eV below r²SCAN's, and its conduction-band bottom 0.29 eV above r²SCAN's, whose gap is 3.99 eV with the supercell's settings. Unless it is said below, a deep level stays put while those edges move, so its depth changes by that edge's shift.", "At a charge of +1, it has 7 O at 2.15 to 2.24 Å, where Y had 7 O at 2.28 to 2.34 Å. At a charge of −1, it has 7 O at 2.10 to 2.28 Å, where Y had 7 O at 2.28 to 2.34 Å.", "The following capture's numbers are only for information, and aren't settled, since the energy of one of its two charges isn't. At a charge of 0 the defect can capture a hole from the valence-band top, which frees 3.73 eV. The atoms then move, by 4.2 amu^½ Å in mass-weighted distance, and give 1.97 eV to phonons, so the emission peaks at 1.75 eV. Of that relaxation, 0.16 eV is the correction for the cell's size, mostly for the ions' polarisation beyond it. The motion and its forces are only those within the cell. By the forces that set off that motion, the phonons' mean energy is 53 meV, and so the Huang–Rhys factor is 37. That makes the band 0.76 eV wide at half its height in the cold, and 0.87 eV at 300 K. The two states' parabolas cross 0.39 eV up, which is the classical barrier to capture without light. Any error in HSE06's gap passes into these energies. This capture is at the level (+1/0), 3.73 eV above the valence-band top and 1.28 eV below the conduction-band bottom. That isn't among the levels above, since the state at a charge of 0 misses being stable by 0.06 eV where it comes nearest. In that state the electron traps itself. 32% of its orbital is on one Ge, with 49% in all on three O nearby. The Ge's 4 bonds to O, of 1.78 Å, lengthen by between 0.06 and 0.28 Å. The Ge moves 0.24 Å relative to those neighbours.", "At a charge of −1, but for the move of the conduction-band bottom to HSE06's, electrons are bound hardly more deeply than in the perfect crystal, if at all, and may lie on the host. So that charge isn't counted. Whether a charge more negative than +1 is stable isn't known, since that turns on an energy that this method can't give.", "These numbers aren't settled, and are only for information. With the Fermi level at the valence-band top, the formation energy came out at 0.88 eV at a charge of 0 and 4.48 eV at −1. Counted from the valence-band top, the runs put the level (+1/−1) at 3.66 eV.", "O₂ is taken as no richer than at 1000 K and 1 bar, and all else is at 0 K. With the Fermi level less than 2.85 eV above the valence-band top its energy is below zero, so it would form until it had pushed the Fermi level back."], "on_the_method": {"known_error": "Twenty donors' levels were 0.15 eV from measured ones on average, but the seven deeper than 0.1 eV were 0.4 off and the worst 1.4; formation energies were 0.5 eV off for Schottky and Frenkel pairs, nearly all in halides, and a like calculation of neutral oxygen vacancies was 0.8 eV off."}}, "run_times": {"this_property": ["Our DFT code, r²SCAN single point (52 atoms, 16 k-points): 28 s on 4 vCPUs (Intel Xeon).", "Our DFT code, HSE06 single point with band energies (52 atoms, 12 k-points, bands at 1 k-point): 2.0 min on 32 vCPUs (AMD EPYC).", "Our DFT code, r²SCAN single point with band energies (52 atoms, 24 k-points, bands at 4 k-points): 14 s on 16 vCPUs (AMD EPYC).", "Our DFT code, r²SCAN DFPT Γ-point phonons, permittivity and Born charges with their ground state (52 atoms, 16 k-points, further k-points of its own for the field's response): 5.3 min on 16 vCPUs (Intel Xeon).", "pydefect, finite-size charge corrections, 20 runs: 2 to 7 s each on 4 vCPUs, summing to 77 s.", "Its runs, timed or not, include those on the perfect crystal, and any on an element, but not those behind its hull of competing phases."]}}